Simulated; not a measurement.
{"formula": "Ce3NiPt2In3", "space_group": "P-62m", "property": "electric field gradients and quadrupole couplings", "method": {"name": "r²SCAN", "program": "our DFT code", "known_error": "These runs use our DFT code's usual PAW data, as the ground state did."}, "notes": ["The gradients are for atoms at rest. Vzz is the tensor's principal value of largest size. A coupling is the size of eQVzz/h, for the isotope's tabulated quadrupole moment Q (Stone, IAEA, INDC(NDS)-0833, 2021).", "Spin–orbit coupling is left out, which can move the gradients at and beside Ce, Pt and In. In our tests it moved some heavy elements' by next to nothing, and Bi's in Bi₂Se₃ by over half.", "We haven't compared a gradient at Pt with measurement, so the known error doesn't cover it.", "The gradients are those of the magnetic state, whose order, uneven filling of the orbitals or slight distortion can give a site a gradient or an asymmetry that the structure's symmetry forbids. Where it makes a site's atoms differ, the largest is given. An NQR line leaves out the hyperfine field of that order, which would split it.", "The remaining notes are on the crystal's structure and ground state.", "r²SCAN leaves the 4f electron of trivalent Ce at the Fermi level, which can make an insulator a metal. A partly filled 4f shell has several states in r²SCAN, and a calculation can end in one that is up to 0.1 eV per atom above the lowest.", "r²SCAN can give a metal moments that are too large, or that the real one lacks, and can choose the wrong order."], "caution": "Some of these results are doubtful; see the notes after them.", "structure": {"cell": {"a": 7.696, "c": 3.953}, "sites": [["Ce", "3f", 0.4156, 0, 0], ["Ni", "1a", 0, 0, 0], ["Pt", "2d", "1/3", "2/3", 0.5], ["In", "3g", 0.7601, 0, 0.5]], "relaxed_in": "r²SCAN", "starting_structure": "a calculated one from the Open Quantum Materials Database"}, "values": {"sites": {"Ce": {"Vzz_1e21_V_per_m2": null}, "Ni": {"Vzz_1e21_V_per_m2": 3.41, "asymmetry": 0.0, "isotope": "61Ni", "quadrupole_coupling_size_MHz": 13.4, "highest_NQR_line_MHz": 6.69}, "Pt": {"Vzz_1e21_V_per_m2": 43.2, "asymmetry": 0.0, "Vzz_axis": "along c"}, "In": {"Vzz_1e21_V_per_m2": 1.96, "asymmetry": 0.03, "isotope": "115In", "quadrupole_coupling_size_MHz": 36.6, "highest_NQR_line_MHz": 6.1}}}, "ground_state": {"method": "r²SCAN", "program": "our DFT code", "energy_above_hull_meV_per_atom": 0, "magnetic_order": "ferromagnetic", "kind_of_order_is_decided_in_this_method": false}, "notes_on_the_results": {"notes": ["In 10²¹ V/m², Vzz comes out as −5.33 (asymmetry 0.23) at Ce. That isn't given as a value, since the f shell may be partly filled, and this calculation can't be relied on for which of its orbitals are filled.", "By Löwdin's projections in our DFT code, Pt's d orbitals hold 8.95 electrons, and dxy + dx²−y² − (dxz + dyz)/2 − dz² is +0.01, with z along the axis of Vzz. These counts move charge from anions to cations, so they compare only between sites with like neighbours, and to about 0.03 electron. A positive imbalance makes Vzz more positive, but uneven p orbitals, which aren't counted, often outweigh it.", "The gradient at Pt is what is left of large parts that cancel.", "The gradient at Ni is less sure than the known error says. In our repeats of gradients over 0.3 × 10²¹ V/m² that passed our other checks, our DFT code's and VASP's sizes differed by over a quarter at 17 of 48 sites of Ni, against 4% of the sites of most other elements.", "At Ni and In, a coarser mesh of k-points may change the gradient by up to a quarter, or by 0.04 × 10²¹ V/m² where it is small.", "The remaining notes are on the crystal's structure and ground state.", "The magnetic order is undecided, since the states that were compared may fill their orbitals differently."]}, "run_times": {"this_property": ["Our DFT code, r²SCAN single point with electric field gradients (9 atoms, 2,541 k-points, spin-polarised): 2.4 min on 16 vCPUs (Intel Xeon).", "Our DFT code, r²SCAN single point with electric field gradients on a coarser k-mesh as a check (9 atoms, 1,296 k-points, spin-polarised): 6.0 min on 4 vCPUs (Intel Xeon).", "Our DFT code, r²SCAN single point (9 atoms, 637 k-points, spin-polarised): 2.8 min on 16 vCPUs (Intel Xeon).", "Together these used 1.8 vCPU-hours."]}}